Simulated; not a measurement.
{"formula": "Ta3Ru2Rh", "space_group": "P4/mmm", "property": "electric field gradients and quadrupole couplings", "method": {"name": "r²SCAN", "program": "dft", "known_error": "In our tests on 74 crystals, 83 quadrupole couplings of various elements lay typically 10% from the measured ones, and within 25% four times in five, though small ones can be far off."}, "notes": ["The gradients are for atoms at rest. Vzz is the tensor's principal value of largest size. A coupling is the size of eQVzz/h, for the isotope's tabulated quadrupole moment Q (Stone, IAEA, INDC(NDS)-0833, 2021). A site's number counts its element's sites in the structure's order.", "Spin–orbit coupling is left out, which can move the gradients at and beside Ta. In our tests it moved some heavy elements' by next to nothing, and Bi's in Bi₂Se₃ by over half."], "caution": "Some of these results are doubtful; see the notes after them.", "values": {"sites": {"Ta1": {"Vzz_1e21_V_per_m2": 7.74, "asymmetry": 0.0, "isotope": "181Ta", "quadrupole_coupling_size_MHz": 593, "highest_NQR_line_MHz": 127}, "Ta2": {"Vzz_1e21_V_per_m2": 1.35, "asymmetry": 0.0, "isotope": "181Ta", "quadrupole_coupling_size_MHz": 104, "highest_NQR_line_MHz": 22.2}, "Ru": {"Vzz_1e21_V_per_m2": 0.88, "asymmetry": 0.0, "Vzz_axis": "along c", "isotope": "101Ru", "quadrupole_coupling_size_MHz": 9.8, "highest_NQR_line_MHz": 2.94}, "Rh": {"Vzz_1e21_V_per_m2": -1.34, "asymmetry": 0.0}}}, "structure": {"cell": {"a": 2.995, "c": 10.564}, "sites": [["Ta", "1a", 0, 0, 0], ["Ta", "2g", 0, 0, 0.3258], ["Ru", "2h", 0.5, 0.5, 0.1526], ["Rh", "1d", 0.5, 0.5, 0.5]], "relaxed_in": "r²SCAN", "starting_structure": "a calculated one from the Alexandria database"}, "ground_state": {"method": "r²SCAN", "program": "dft", "energy_above_hull_meV_per_atom": 70, "magnetic_order": "none"}, "notes_on_the_results": {"notes": ["At Ru, a coarser mesh of k-points changes the gradient by 5%.", "By Löwdin's projections, Ru's d orbitals hold 7.32 electrons, and dxy + dx²−y² − (dxz + dyz)/2 − dz² is −0.03, with z along the axis of Vzz. These counts move charge from anions to cations, so they compare only between sites with like neighbours, and to about 0.03 electron. A positive imbalance makes Vzz more positive, but uneven p orbitals, which aren't counted, often outweigh it.", "At Ta1, Ta2 and Rh, a coarser mesh of k-points may change the gradient by up to a quarter, or by 0.04 × 10²¹ V/m² where it is small."]}, "run_times": {"this_property": ["r²SCAN single point with electric field gradients (6 atoms, 4,332 k-points): 10 s on 16 vCPUs (AMD EPYC).", "r²SCAN single point with electric field gradients (6 atoms, 1,936 k-points): 20 s on 4 vCPUs (AMD EPYC).", "r²SCAN single point (6 atoms, 972 k-points): 19 s on 4 vCPUs (AMD EPYC).", "Together these used 5.3 vCPU-minutes."]}}